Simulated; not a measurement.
{"formula": "FeCo8", "space_group": "I4/mmm", "property": "orbital make-up of the electronic states", "method": {"name": "r²SCAN, with Löwdin's projections of the states", "program": "our DFT code", "known_error": "In our tests on 61 crystals, our DFT code and VASP agreed within 0.05 eV on a centre and 1 point on a share nine times in ten, but another choice of orbitals often changes a share by 10 to 60% of itself, and typically moves a centre by 0.1 eV, or by 0.3 for an early metal's d and 0.7 for a metal's p."}, "notes": ["Our DFT code projects the states on free atoms' orbitals, made orthogonal by Löwdin's method, and our own script averages over energy, so counts and shares are approximate.", "A shell's centre is the mean energy of the middle 80% of its filled states, over all its element's atoms, and its marks are the means around their 10% and 90% points. Its count includes its share of the bonds, so a formally empty shell has one too.", "Energies are from the Fermi level, and states are counted down to −12 eV. A shell may have gaps between its marks, so its centre is a mean and needn't be a level. Weight in a distant band can pull a mark far out, and the centre too.", "Densities of states are of both spins, and are converged to about 5%, except beside narrow peaks and in dips. Those at the Fermi level are averaged over about 0.1 eV, so beside a steep edge they take in its tail.", "The rest of the states lies in shells that aren't named, such as most elements' outer s, or in no orbital, as between the atoms. Most metals' empty p shells aren't projected on, so their neighbours' counts and shares take in part of that weight.", "The remaining notes are on the crystal's structure and ground state.", "r²SCAN puts the magnetic metals Cr, Fe and Co too low in energy beside many of their compounds, so one that has been made can seem unstable, most of all where that element is among its competing phases.", "r²SCAN can give a metal moments that are too large, or that the real one lacks, and can choose the wrong order."], "structure": {"cell": {"a": 7.482, "c": 3.523}, "sites": [["Fe", "2a", 0, 0, 0], ["Co", "8h", 0.3308, 0.3308, 0], ["Co", "8i", 0.3369, 0, 0]], "relaxed_in": "r²SCAN", "starting_structure": "a calculated one from the Open Quantum Materials Database"}, "values": {"filled_shells": {"Fe 3d": {"electrons_per_atom": 6.7, "centre_eV": -3.07, "lower_mark_eV": -5.2, "upper_mark_eV": -1.1}, "Co 3d": {"electrons_per_atom": 7.8, "centre_eV": -2.89, "lower_mark_eV": -5.0, "upper_mark_eV": -1.0}}, "states_at_the_fermi_level_per_eV_per_atom": 0.72, "mean_states_per_eV_per_atom_in_ranges_from_the_fermi_level": {"−1.5 to 0 eV": 0.99, "−0.3 to 0 eV": 0.63, "0 to 0.3 eV": 0.7, "0 to 1.5 eV": 1.09}, "shares_at_the_fermi_level_percent": {"Co 3d": 76, "Fe 3d": 10, "the rest": 14}, "states_at_the_fermi_level_per_eV_per_atom_of_its_element": {"Fe 3d": 0.68, "Co 3d": 0.61}}, "ground_state": {"method": "r²SCAN", "program": "our DFT code", "energy_above_hull_meV_per_atom": 44, "magnetic_order": "ferromagnetic"}, "notes_on_the_results": {"notes": ["Within 1.5 eV of the Fermi level the density of states, per eV and atom and averaged over about 0.1 eV, is highest (1.78) at the lower end of that range. Within 1.5 eV of the Fermi level it is lowest (0.59) at −0.30 eV."]}, "run_times": {"this_property": ["Our DFT code, r²SCAN single point with density of states (9 atoms, 11×11×11 k-mesh, 21×21×21 k-mesh for the density of states, spin-polarised): 78 s on 16 vCPUs (AMD EPYC)."]}}